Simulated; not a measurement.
{"formula": "CaPtF5", "space_group": "C2/c", "property": "altermagnetism and spin splitting", "method": {"name": "r²SCAN", "program": "dft", "known_error": "Its classing of a given order agreed with a second analysis for all 137 antiferromagnets in our tests, and r²SCAN overstated the largest splitting by 40% in the one metal that we set against photoemission (Yang et al., arXiv:2405.12575)."}, "notes": ["These values belong to the calculated collinear order, which may well not be the real one, and another order would have others.", "The remaining notes are on the crystal's structure and ground state.", "With spin–orbit coupling a gap in r²SCAN is usually too narrow, so it needn't be nearer the real one than the gap without.", "The magnetic orders were compared without spin–orbit coupling, which is strong on Pt, and can change which is lowest.", "r²SCAN can choose the wrong magnetic order, or give one to a crystal that really has none."], "caution": "Some of these results are doubtful; see the notes after them.", "structure": {"cell": {"a": 9.304, "b": 6.436, "c": 8.348, "beta": 116.82}, "sites": [["Ca", "4e", 0, 0.4642, 0.25], ["Pt", "4a", 0, 0, 0], ["F", "4e", 0, 0.1101, 0.25], ["F", "8f", 0.0039, 0.3063, 0.971], ["F", "8f", 0.2362, 0.0074, 0.62]], "relaxed_in": "r²SCAN", "starting_structure": "a guess, made by putting other elements into another crystal's structure, and relaxing or resizing it with learned potentials"}, "values": {"is_altermagnet": true, "largest_spin_moment_within_a_sphere_μB": 0.44, "wave_type": "d", "mean_splitting_in_the_top_1_eV_of_filled_states_eV": 0.003, "mean_splitting_in_the_bottom_1_eV_of_empty_states_eV": 0.003, "largest_splitting_in_those_filled_states_eV": 0.008, "is_clearly_below_other_sorts_of_order": false, "best_other_order_less_best_altermagnet_meV_per_magnetic_atom": -0.1}, "ground_state": {"method": "r²SCAN", "program": "dft", "energy_above_hull_meV_per_atom": 106, "magnetic_order": "antiferromagnetic"}, "notes_on_the_results": {"notes": ["In the calculated order, spins are opposed in all of the Pt–Pt pairs at 4.17 Å and in half at 5.65 Å. The real crystal's pattern can be another.", "It is an altermagnet, of d-wave type. No translation or inversion takes one spin's atoms to the other's, but a twofold rotation does. So the two spins' bands are split, with a sign that changes across two surfaces through Γ. Of the orders that were searched, the best that isn't an altermagnet lies within 0.5 meV per Pt of it, which is too close to rank. That compares the best order of each sort on the structure and k-points of the search's rougher runs, and so leaves out what each gains by relaxing. An order that alternates from cell to cell is no altermagnet. For each of the 5 distinct ways to double the cell, the one that is most like this order was also run, with no atom moved from this order's own relaxed structure. The lowest of those, which alternates across the (110) planes, lies within 0.5 meV per Pt of it, which is too close to rank. The energy that is given for the best other order counts the lowest of the doubled cells too.", "The splittings leave out spin–orbit coupling, and are between each band and the same band of the other spin at its k-point. A mean splitting is over a mesh of 1,009 k-points that is skewed to keep off the planes where symmetry allows no splitting. The largest splitting found in the top 1 eV of the filled states is 0.008 eV, between −0.01 and 0.00 eV from the valence top, at the zone-boundary point k = (0.5, 0.5, −0.5). Bands are paired in order of energy, which understates a splitting where they cross. Here k is in the reciprocal axes of the conventional cell. Spin–orbit coupling can quench or turn the moments of Pt, so the real order is unsure.", "The remaining notes are on the crystal's structure and ground state.", "Without a U, the gap in r²SCAN of a compound with moments on an open d shell can be several times too narrow."]}, "run_times": {"this_property": ["r²SCAN single point with band energies (14 atoms, 189 k-points, bands at 504 k-points, spin-polarised): 46 s on 16 vCPUs (AMD EPYC).", "r²SCAN single point, 6 runs (spin-polarised): from 12 s (14 atoms, 96 k-points) to 45 s (28 atoms, 48 k-points) on 16 vCPUs (AMD EPYC), summing to 2.3 min.", "Together these used 50 vCPU-minutes."]}}